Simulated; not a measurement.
{"formula": "La2PtAu3Ge4", "space_group": "P-4m2", "property": "optical response and colour of a metal", "method": {"name": "r²SCAN", "program": "dft", "known_error": "In our tests on 21 metals, its reflectance near 633 nm missed the measured one by 4 percentage points in the median, but by 19 to 28 in copper, TiN and AuAl₂, and in an earlier test by 38 in VN."}, "notes": ["The spectrum is that of independent particles, without local fields or spin–orbit coupling. The free electrons' damping isn't calculated, but taken as 0.1 eV. The transitions between bands are smeared by 0.1 eV, and their lifetimes, which would smooth peaks and dips, are left out.", "A reflectance is a flat surface's at normal incidence, and the colour is that of its mirror reflection in daylight. They and ε are means over polarisations. The film is free-standing and has that mean ε, and the sunlight is AM1.5G. The sphere is far smaller than the wavelength, and a value for a range is a mean over photon energy.", "r²SCAN puts the filled d bands of Au too high, so any transitions from them begin too low, in a true metal by some tenths of an eV. r²SCAN misplaces the f levels of La, so the transitions from or to them are unreliable.", "The lowest plasmon is taken as the first energy at which ε₁ rises through zero with an ε₂ under 2, or under 5 if that zero is sharp. The strongest peak of energy loss can lie far higher. Over 8 eV ε₁ often grazes zero, so the plasmon can be many eV wide, and another zero could have counted. Its energy hasn't been tested against measurement."], "values": {"unscreened_plasma_energy_of_free_electrons_eV": 4.4, "least_unscreened_plasma_energy_over_polarisations_eV": 3.48, "polarisation_of_plasmon_and_onset": "across c", "lowest_plasmon_eV": 13.13, "interband_onset_eV": null, "reflectance_percent": {"450 nm": 50, "550 nm": 52, "633 nm": 55, "650 nm": 55}, "permittivity_at_633_nm": {"ε1": -1.6, "ε2": 20}, "interband_ε2": {"0.5 eV": 66, "0.75 eV": 39, "1 eV": 27, "1.25 eV": 18, "1.5 eV": 19, "2 eV": 19, "3 eV": 12, "5 eV": 7.9}, "plasmonic_quality_−ε1/ε2_at_633_nm": 0.08, "colour_CIELAB": {"L*": 78, "a*": 1, "b*": 3, "C*": 3}, "sunlight_absorbed_by_an_opaque_piece_percent": 42, "daylight_through_a_10_nm_film_percent": 26, "width_of_hyperbolic_range_eV": 0.0, "absorption_of_a_small_sphere_in_water_um2_per_um3": {"400 to 700 nm": 17, "700 to 1350 nm": 6.7}, "mean_interband_ε2_from_800_to_2500_nm": 30}, "structure": {"cell": {"a": 4.465, "c": 10.381}, "sites": [["La", "2g", 0, 0.5, 0.2431], ["Pt", "1a", 0, 0, 0], ["Au", "1b", 0.5, 0.5, 0], ["Au", "2g", 0, 0.5, 0.6305], ["Ge", "1c", 0.5, 0.5, 0.5], ["Ge", "1d", 0, 0, 0.5], ["Ge", "2g", 0, 0.5, 0.8739]], "relaxed_in": "r²SCAN", "starting_structure": "a calculated one from the Alexandria database"}, "ground_state": {"method": "r²SCAN", "program": "dft", "energy_above_hull_meV_per_atom": 59, "magnetic_order": "none"}, "notes_on_the_results": {"notes": ["The free electrons' plasma energy is 4.40 eV (4.8 across c and 3.5 along c). The plasmon is given for light polarised across c, where the crystal conducts best. That polarisation's ε₁ first rises through zero at 5.49 eV, but with an ε₂ of 6.1 that is too damped to count as a plasmon. The lowest zero that is sharp, or has little loss, is the plasmon at 13.13 eV.", "For light polarised across c, the ε₂ of the transitions between bands is already over 1 at 0.3 eV, the lowest energy that is looked at, so no onset is given. A clear window, in which it stays under 1 just above the plasmon, is looked for only where the plasmon lies under 5 eV.", "At 633 nm, by axis, ε is −4.1 + 21i across c and 3.2 + 18i along c. Depending on the polarisation, it reflects 58% across c and 49% along c, a contrast of 9 points.", "The absorption of a small sphere of it in water has no strong, clear peak between 0.5 and 5 eV, but rises to 62 μm² per μm³ by 5 eV. The sphere's plasmon needs ε₁ near −3.5 and a small ε₂.", "From 3.00 eV to 4.46 eV, ε₁ is negative for one polarisation and positive for another, and that is the widest of several such stretches. But to count as hyperbolic it has to be larger in size than ε₂ in both, and no such range is 0.05 eV wide. Within that stretch it comes nearest at 3.29 eV, where ε is −1.6 + 11i across c and 1.6 + 10i along c."]}, "run_times": {"this_property": ["r²SCAN single point with independent-particle optics (10 atoms, 294 k-points, 147-point k-mesh for the optics, 167 bands, k·p interpolation between the k-points): 1.8 min on 4 vCPUs (AMD EPYC)."]}}